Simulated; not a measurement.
{"formula": "PtBi2Se", "space_group": "R-3m", "property": "optical response and colour of a metal", "method": {"name": "r²SCAN+rVV10", "program": "dft", "known_error": "In our tests on 21 metals, its reflectance near 633 nm missed the measured one by 4 percentage points in the median, but by 19 to 28 in copper, TiN and AuAl₂, and in an earlier test by 38 in VN."}, "notes": ["The spectrum is that of independent particles, without local fields or spin–orbit coupling. The free electrons' damping isn't calculated, but taken as 0.1 eV. The transitions between bands are smeared by 0.1 eV, and their lifetimes, which would smooth peaks and dips, are left out.", "A reflectance is a flat surface's at normal incidence, and the colour is that of its mirror reflection in daylight. They and ε are means over polarisations. The film is free-standing and has that mean ε, and the sunlight is AM1.5G. The sphere is far smaller than the wavelength, and a value for a range is a mean over photon energy. The dip is the lowest clear local minimum from 390 to 750 nm, and its place is only rough.", "The lowest plasmon is taken as the first energy at which ε₁ rises through zero with an ε₂ under 2, or under 5 if that zero is sharp. The strongest peak of energy loss can lie far higher. Over 8 eV ε₁ often grazes zero, so the plasmon can be many eV wide, and another zero could have counted. Its energy hasn't been tested against measurement."], "values": {"unscreened_plasma_energy_of_free_electrons_eV": 7.29, "least_unscreened_plasma_energy_over_polarisations_eV": 7.23, "polarisation_of_plasmon_and_onset": "none, as they are those of the mean ε", "lowest_plasmon_eV": 9.01, "interband_onset_eV": null, "reflectance_percent": {"450 nm": 67, "550 nm": 74, "633 nm": 69, "650 nm": 68}, "permittivity_at_633_nm": {"ε1": -12, "ε2": 34}, "dip_in_reflectance": {"wavelength_nm": 480, "reflectance_percent": 66}, "interband_ε2": {"0.5 eV": 114, "0.75 eV": 52, "1 eV": 23, "1.25 eV": 17, "1.5 eV": 21, "2 eV": 33, "3 eV": 14, "5 eV": 3.9}, "plasmonic_quality_−ε1/ε2_at_633_nm": 0.37, "colour_CIELAB": {"L*": 88, "a*": -3, "b*": 4, "C*": 5}, "sunlight_absorbed_by_an_opaque_piece_percent": 26, "daylight_through_a_10_nm_film_percent": 15, "width_of_hyperbolic_range_eV": 0.0, "absorption_of_a_small_sphere_in_water_um2_per_um3": {"400 to 700 nm": 10, "700 to 1350 nm": 4.0}, "mean_interband_ε2_from_800_to_2500_nm": 38}, "structure": {"cell": {"a": 3.962, "c": 21.986}, "sites": [["Pt", "3a", 0, 0, 0], ["Bi", "6c", 0, 0, 0.2592], ["Se", "3b", 0, 0, 0.5]], "relaxed_in": "r²SCAN+rVV10", "starting_structure": "a calculated one from the Alexandria database"}, "ground_state": {"method": "r²SCAN+rVV10", "program": "dft", "energy_above_hull_meV_per_atom": 98, "magnetic_order": "none"}, "notes_on_the_results": {"notes": ["The free electrons' plasma energy is 7.29 eV (7.3 across c and 7.2 along c). With the transitions between bands, the lowest plasmon lies at 9.01 eV, where the mean ε₁ rises through zero and ε₂, with the free electrons' part, is 2.0. With such a loss a zero counts only if its width is under a fifth of its energy, and this one's width is 1.23 eV.", "Up to 8 eV, the mean ε₂ of the transitions between bands has local peaks of 118 at 0.5 eV, 33 at 1.9 eV and 4.3 at 5.2 eV. It is already over 1 at 0.3 eV, the lowest energy that is looked at, so no onset is given. A clear window, in which it stays under 1 just above the plasmon, is looked for only where the plasmon lies under 5 eV.", "At 633 nm, depending on the polarisation, it reflects 68% across c and 71% along c, a contrast of 3 points.", "Between 0.5 and 5 eV, a small sphere of it in water absorbs with its most prominent peak at 1.48 eV, where its cross-section for each volume is 6.9 μm² per μm³ and ε is −5.3 + 20i for the polarisation that absorbs most. By 5 eV that cross-section has risen further, to 143. The sphere's plasmon needs ε₁ near −3.5 and a small ε₂.", "From 1.60 eV to 1.65 eV, ε₁ is negative for one polarisation and positive for another. But to count as hyperbolic it has to be larger in size than ε₂ in both, and no such range is 0.05 eV wide. Within that stretch it comes nearest at 1.64 eV, where ε is 0.26 + 30i across c and −10 + 31i along c."]}, "run_times": {"this_property": ["r²SCAN+rVV10 single point with independent-particle optics (4 atoms, 722 k-points, 361-point k-mesh for the optics, 68 bands, k·p interpolation between the k-points): 54 s on 4 vCPUs (AMD EPYC)."]}}